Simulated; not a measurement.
{"material": "amorphous Ho₀.₈Ta₀.₂O₁.₇ on Si", "family": "amorphous insulators on silicon, germanium and other cubic channels", "design": {"channel": "Si", "host": "Ho", "guest": "Ta", "share": 0.2, "nitrogen": 0}, "what": "one periodic stack of amorphous Ho₀.₈Ta₀.₂O₁.₇ and Si(001), with two interfaces", "formula": "Ho32Ta8O84Si88", "method": "A stack is periodic, with two abrupt interfaces on Si(001), and has no native oxide, interlayer, hydrogen or fixed charge. The insulator has just enough extra anions to take the electrons of the faces' cut bonds. The insulator was melted and quenched between the faces by the learned potential PET-MAD, with every mass set to 25 u, under restraints that keep the channel whole, its back bonds free of anions, the anions apart and the film unpolarised. Then r²SCAN relaxed it for up to about eight steps at one k-point, with the channel's inner planes held, and lined up the two sides by the potentials at their atoms. The insulator's edges are medians over 6 cells of the glass alone, which PET-MAD quenched and r²SCAN relaxed. They are from PBE0 with 1/ε∞ of exact exchange, in one snapshot of PET-MAD's zero-point and 300 K vibrations. The channel's edges are HSE06's at r²SCAN's lattice, with the valence edge raised as spin–orbit coupling raises r²SCAN's. The code is our DFT code, but for the channel's lattice and spin–orbit shift and the glass's ε∞, which are VASP's.", "check_against_measurements": {"summary": "This method failed its check, against internal photoemission from one group on 12 channels and photoemission from seven groups on silicon. Between channels, a change in the insulator's conduction edge over the channel's valence edge was 0.68 eV off (root mean square), where 0.5 was allowed and predicting no change gives 0.70. A change of insulator was 0.69 eV off for electrons, against 0.64, and 0.87 for holes, against 0.92. Without silica, both were about twice as far off as predicting no change. Against internal photoemission, the conduction edges of insulators other than silica lay 0.5 eV too low on silicon, on average, and 0.5 eV too high on germanium. Barriers for holes were 0.7 eV too high on average, and Al₂O₃'s and HfO₂'s on silicon 0.9 to 2.3 eV too high. Nine of the alloy channels weren't compared, SiGe among them. The channel's gap, which the barrier for electrons subtracts, is unchecked, as are the density, the permittivity and the bonds.", "properties": {}}, "known_limit": "Where our DFT code holds a lanthanide's 4f shell in the core, it uses pslibrary's PAW files with an added f projector. That projector was set by agreement with VASP, so a repeat in VASP isn't wholly independent.", "caveats": ["The potential feels no long-range field, and it sets where the ions near the interface end up, and so the interface's dipole. Melting eight pairs again in r²SCAN moved their mean barriers by up to 0.7 eV, and the standard errors leave that out.", "A stack has a gap if r²SCAN gives it over 0.3 eV at its one k-point. The others are averaged in, and the mean is unsound if they are the majority.", "The learned potential treated Ho as Y. DFT has Ho with its 4f shell in the core, so the edges leave out any 4f levels.", "By our own rule, a cell is partly crystallised if its cations' strongest Bragg peak is over half a perfect crystal's. Glassy ones have 0.15 to 0.4 of it, and some lie between.", "The hybrid's gaps of these glasses can miss those of real films by about 2 eV either way. Silica's is 9.9 eV against a measured 8.9 (Afanas'ev and Stesmans, 2000)."], "this_stack": {"electron_barrier_ev": 2.07, "hole_barrier_ev": 2.676, "r2scan_gap_at_one_k_point_ev": 1.174}, "mean_of_all_stacks": {"electron_barrier_ev": 1.633, "hole_barrier_ev": 3.113, "percent_with_a_gap": 90.0}, "partly_crystallised": false, "strongest_bragg_peak_of_the_cations": 0.39, "mean_atom_of_the_channel_faces": {"bonds_to_insulator_anions": 2.0, "bonds_to_insulator_cations": 0.0, "bonds_along_the_face": 0.0, "share_with_under_four_bonds": 0.0}, "largest_force_left_ev_angstrom": 0.036, "quench_ps": 14.1, "structure_from_learned_potential": {"lattice_angstrom": [[10.88, 0.0, 0.0], [0.0, 10.88, 0.0], [0.0, 0.0, 30.455]], "sites_fractional": [["Si", 0.9854, 0.979, 0.4464], ["Si", 0.2758, 0.2796, 0.4498], ["Si", 0.006, 0.5264, 0.4516], ["Si", 0.2264, 0.7241, 0.4547], ["Si", 0.5201, 0.0192, 0.4457], ["Si", 0.7339, 0.2372, 0.445], ["Si", 0.4877, 0.4821, 0.4423], ["Si", 0.7719, 0.77, 0.4483], ["Si", 0.1215, 0.381, 0.4073], ["Si", 0.3735, 0.1296, 0.404], ["Si", 0.1298, 0.8691, 0.4051], ["Si", 0.3697, 0.6275, 0.4045], ["Si", 0.6269, 0.3736, 0.3988], ["Si", 0.879, 0.1253, 0.4033], ["Si", 0.6273, 0.8745, 0.403], ["Si", 0.8773, 0.6303, 0.402], ["Si", 0.0036, 0.253, 0.3595], ["Si", 0.2497, 0.0001, 0.3595], ["Si", 0.0028, 0.7529, 0.3573], ["Si", 0.2476, 0.5002, 0.3588], ["Si", 0.4988, 0.2477, 0.3563], ["Si", 0.7513, 0.0013, 0.3577], ["Si", 0.4985, 0.7496, 0.359], ["Si", 0.7524, 0.5038, 0.3573], ["Si", 0.125, 0.125, 0.3126], ["Si", 0.375, 0.375, 0.3126], ["Si", 0.125, 0.625, 0.3126], ["Si", 0.375, 0.875, 0.3126], ["Si", 0.625, 0.125, 0.3126], ["Si", 0.875, 0.375, 0.3126], ["Si", 0.625, 0.625, 0.3126], ["Si", 0.875, 0.875, 0.3126], ["Si", 0.0, 0.0, 0.2679], ["Si", 0.25, 0.25, 0.2679], ["Si", 0.0, 0.5, 0.2679], ["Si", 0.25, 0.75, 0.2679], ["Si", 0.5, 0.0, 0.2679], ["Si", 0.75, 0.25, 0.2679], ["Si", 0.5, 0.5, 0.2679], ["Si", 0.75, 0.75, 0.2679], ["Si", 0.125, 0.375, 0.2233], ["Si", 0.375, 0.125, 0.2233], ["Si", 0.125, 0.875, 0.2233], ["Si", 0.375, 0.625, 0.2233], ["Si", 0.625, 0.375, 0.2233], ["Si", 0.875, 0.125, 0.2233], ["Si", 0.625, 0.875, 0.2233], ["Si", 0.875, 0.625, 0.2233], ["Si", 0.0, 0.25, 0.1786], ["Si", 0.25, 0.0, 0.1786], ["Si", 0.0, 0.75, 0.1786], ["Si", 0.25, 0.5, 0.1786], ["Si", 0.5, 0.25, 0.1786], ["Si", 0.75, 0.0, 0.1786], ["Si", 0.5, 0.75, 0.1786], ["Si", 0.75, 0.5, 0.1786], ["Si", 0.125, 0.125, 0.134], ["Si", 0.375, 0.375, 0.134], ["Si", 0.125, 0.625, 0.134], ["Si", 0.375, 0.875, 0.134], ["Si", 0.625, 0.125, 0.134], ["Si", 0.875, 0.375, 0.134], ["Si", 0.625, 0.625, 0.134], ["Si", 0.875, 0.875, 0.134], ["Si", 0.9962, 0.0014, 0.0887], ["Si", 0.2489, 0.2518, 0.0888], ["Si", 0.9994, 0.5007, 0.0875], ["Si", 0.248, 0.7511, 0.0893], ["Si", 0.4983, 0.0025, 0.0895], ["Si", 0.7476, 0.2511, 0.0868], ["Si", 0.505, 0.4958, 0.0907], ["Si", 0.7557, 0.7449, 0.0913], ["Si", 0.1282, 0.3805, 0.0425], ["Si", 0.3723, 0.1246, 0.0436], ["Si", 0.1191, 0.8721, 0.0442], ["Si", 0.3826, 0.6255, 0.0493], ["Si", 0.6205, 0.3749, 0.0409], ["Si", 0.8698, 0.124, 0.0418], ["Si", 0.6321, 0.8742, 0.0507], ["Si", 0.8717, 0.6235, 0.0422], ["Si", 0.0234, 0.2279, 0.0014], ["Si", 0.226, 0.0146, 0.0011], ["Si", 0.9731, 0.7713, 0.9984], ["Si", 0.2814, 0.4932, 0.0023], ["Si", 0.4706, 0.2692, 0.9969], ["Si", 0.7588, 0.972, 0.0001], ["Si", 0.5271, 0.7351, 0.0083], ["Si", 0.7261, 0.5216, 0.9964], ["Ho", 0.7006, 0.5637, 0.7187], ["O", 0.2403, 0.9671, 0.5812], ["O", 0.2801, 0.7133, 0.7852], ["O", 0.177, 0.182, 0.7408], ["O", 0.0177, 0.1853, 0.8285], ["Ta", 0.07, 0.9944, 0.8377], ["O", 0.98, 0.0458, 0.8921], ["Ho", 0.5076, 0.483, 0.8207], ["O", 0.2131, 0.4484, 0.6793], ["O", 0.2251, 0.5472, 0.5735], ["Ho", 0.1496, 0.1151, 0.5449], ["Ho", 0.7457, 0.9479, 0.6432], ["O", 0.0722, 0.9539, 0.7128], ["O", 0.4947, 0.9981, 0.7863], ["O", 0.2411, 0.225, 0.4969], ["O", 0.2625, 0.0693, 0.6576], ["Ho", 0.3606, 0.1022, 0.7223], ["O", 0.4987, 0.9835, 0.4974], ["O", 0.6709, 0.2065, 0.7907], ["O", 0.5756, 0.3501, 0.5545], ["O", 0.1283, 0.277, 0.5912], ["O", 0.2565, 0.5743, 0.9586], ["O", 0.4757, 0.6447, 0.5618], ["O", 0.4976, 0.2483, 0.695], ["O", 0.1265, 0.1227, 0.9905], ["O", 0.9908, 0.9171, 0.7938], ["O", 0.7054, 0.4418, 0.8404], ["Ho", 0.5571, 0.3044, 0.6256], ["Ho", 0.5732, 0.8695, 0.7291], ["Ho", 0.7709, 0.0244, 0.889], ["O", 0.0555, 0.4202, 0.7799], ["O", 0.7661, 0.894, 0.8364], ["O", 0.683, 0.9961, 0.9544], ["Ho", 0.7121, 0.202, 0.7161], ["O", 0.1519, 0.855, 0.862], ["O", 0.9205, 0.4906, 0.4922], ["Ho", 0.5965, 0.6507, 0.6197], ["O", 0.9301, 0.076, 0.6633], ["O", 0.7323, 0.7931, 0.5905], ["Ta", 0.3912, 0.0055, 0.6208], ["O", 0.0149, 0.2799, 0.6823], ["Ho", 0.0799, 0.9375, 0.6371], ["O", 0.7146, 0.9967, 0.7123], ["Ho", 0.4729, 0.9967, 0.932], ["O", 0.7535, 0.2805, 0.4958], ["Ho", 0.906, 0.6582, 0.6178], ["O", 0.8767, 0.877, 0.4637], ["O", 0.3433, 0.8934, 0.7345], ["Ta", 0.997, 0.2436, 0.891], ["Ho", 0.4104, 0.4688, 0.5425], ["O", 0.9771, 0.2728, 0.9535], ["Ho", 0.4137, 0.4453, 0.7007], ["O", 0.3841, 0.65, 0.701], ["Ho", 0.9294, 0.2339, 0.6205], ["O", 0.0312, 0.0202, 0.4951], ["O", 0.7157, 0.0044, 0.5528], ["Ho", 0.9309, 0.801, 0.7279], ["O", 0.1703, 0.2776, 0.8882], ["O", 0.7234, 0.7261, 0.4964], ["O", 0.519, 0.2069, 0.952], ["O", 0.9072, 0.8368, 0.6567], ["Ho", 0.8981, 0.9103, 0.5423], ["O", 0.4932, 0.9855, 0.671], ["O", 0.8954, 0.1642, 0.753], ["O", 0.6197, 0.6295, 0.985], ["Ho", 0.3431, 0.8755, 0.8182], ["Ho", 0.6062, 0.1536, 0.5305], ["O", 0.291, 0.454, 0.8265], ["Ho", 0.5557, 0.69, 0.9057], ["O", 0.9801, 0.0609, 0.5811], ["O", 0.3801, 0.3877, 0.4648], ["O", 0.3688, 0.3924, 0.6135], ["O", 0.555, 0.5253, 0.4869], ["O", 0.4832, 0.5109, 0.898], ["Ho", 0.2166, 0.7625, 0.9212], ["O", 0.8698, 0.8767, 0.9864], ["O", 0.4831, 0.807, 0.9646], ["Ta", 0.2572, 0.75, 0.716], ["O", 0.7324, 0.2126, 0.6406], ["Ho", 0.9297, 0.5879, 0.9003], ["O", 0.7734, 0.4751, 0.9486], ["O", 0.144, 0.5973, 0.8828], ["O", 0.0332, 0.7905, 0.5787], ["O", 0.0242, 0.7197, 0.9518], ["Ta", 0.0233, 0.1273, 0.7165], ["Ho", 0.0141, 0.4699, 0.7086], ["Ta", 0.1863, 0.4264, 0.6169], ["O", 0.5832, 0.6853, 0.8319], ["O", 0.8037, 0.2184, 0.8835], ["O", 0.9545, 0.4011, 0.8712], ["O", 0.8052, 0.3959, 0.7361], ["Ho", 0.734, 0.4845, 0.5211], ["O", 0.535, 0.4951, 0.7529], ["Ho", 0.2578, 0.7544, 0.5726], ["O", 0.5828, 0.4862, 0.6619], ["Ta", 0.5284, 0.1549, 0.8174], ["O", 0.8823, 0.6144, 0.6908], ["O", 0.2758, 0.9578, 0.9551], ["Ta", 0.7576, 0.7286, 0.8281], ["Ho", 0.2853, 0.4461, 0.8988], ["O", 0.7576, 0.6979, 0.8934], ["O", 0.28, 0.769, 0.5011], ["O", 0.5007, 0.29, 0.8574], ["Ho", 0.8552, 0.3368, 0.8035], ["O", 0.475, 0.1294, 0.5901], ["O", 0.5661, 0.0542, 0.8711], ["Ho", 0.6543, 0.3512, 0.9008], ["O", 0.2148, 0.7879, 0.6554], ["O", 0.9197, 0.65, 0.8296], ["Ho", 0.1321, 0.5946, 0.8095], ["O", 0.4491, 0.8539, 0.5952], ["O", 0.1172, 0.6227, 0.4655], ["Ho", 0.2005, 0.2727, 0.8064], ["O", 0.6464, 0.7547, 0.678], ["O", 0.367, 0.3766, 0.9826], ["O", 0.2283, 0.0515, 0.8201], ["O", 0.0198, 0.4842, 0.627], ["O", 0.0966, 0.6728, 0.7335], ["O", 0.6231, 0.1322, 0.4552], ["O", 0.4017, 0.8263, 0.8862], ["Ho", 0.5829, 0.8292, 0.5383], ["O", 0.7556, 0.5446, 0.5878], ["O", 0.397, 0.2254, 0.7832], ["O", 0.7462, 0.7336, 0.7634]]}, "structure_after_r2scan": {"lattice_angstrom": [[10.88, 0.0, 0.0], [0.0, 10.88, 0.0], [0.0, 0.0, 30.455]], "sites_fractional": [["Si", 0.9835, 0.9769, 0.447], ["Si", 0.2746, 0.2762, 0.4491], ["Si", 0.0037, 0.5244, 0.4499], ["Si", 0.2255, 0.7198, 0.4539], ["Si", 0.5198, 0.0182, 0.4451], ["Si", 0.7314, 0.2374, 0.4445], ["Si", 0.4858, 0.4772, 0.4417], ["Si", 0.7703, 0.7691, 0.448], ["Si", 0.1211, 0.3786, 0.4072], ["Si", 0.3726, 0.1274, 0.4036], ["Si", 0.1289, 0.8683, 0.4057], ["Si", 0.3697, 0.6249, 0.4044], ["Si", 0.6263, 0.3729, 0.3979], ["Si", 0.8784, 0.1247, 0.404], ["Si", 0.6266, 0.8735, 0.4029], ["Si", 0.8755, 0.6302, 0.4015], ["Si", 0.0028, 0.2518, 0.3592], ["Si", 0.2485, 0.9987, 0.3591], ["Si", 0.0022, 0.7526, 0.3571], ["Si", 0.2466, 0.4987, 0.3586], ["Si", 0.4981, 0.246, 0.356], ["Si", 0.751, 0.0009, 0.3578], ["Si", 0.4977, 0.7484, 0.3588], ["Si", 0.752, 0.5036, 0.3568], ["Si", 0.125, 0.125, 0.3126], ["Si", 0.375, 0.375, 0.3126], ["Si", 0.125, 0.625, 0.3126], ["Si", 0.375, 0.875, 0.3126], ["Si", 0.625, 0.125, 0.3126], ["Si", 0.875, 0.375, 0.3126], ["Si", 0.625, 0.625, 0.3126], ["Si", 0.875, 0.875, 0.3126], ["Si", 0.0, 0.0, 0.2679], ["Si", 0.25, 0.25, 0.2679], ["Si", 0.0, 0.5, 0.2679], ["Si", 0.25, 0.75, 0.2679], ["Si", 0.5, 0.0, 0.2679], ["Si", 0.75, 0.25, 0.2679], ["Si", 0.5, 0.5, 0.2679], ["Si", 0.75, 0.75, 0.2679], ["Si", 0.125, 0.375, 0.2233], ["Si", 0.375, 0.125, 0.2233], ["Si", 0.125, 0.875, 0.2233], ["Si", 0.375, 0.625, 0.2233], ["Si", 0.625, 0.375, 0.2233], ["Si", 0.875, 0.125, 0.2233], ["Si", 0.625, 0.875, 0.2233], ["Si", 0.875, 0.625, 0.2233], ["Si", 0.0, 0.25, 0.1786], ["Si", 0.25, 0.0, 0.1786], ["Si", 0.0, 0.75, 0.1786], ["Si", 0.25, 0.5, 0.1786], ["Si", 0.5, 0.25, 0.1786], ["Si", 0.75, 0.0, 0.1786], ["Si", 0.5, 0.75, 0.1786], ["Si", 0.75, 0.5, 0.1786], ["Si", 0.125, 0.125, 0.134], ["Si", 0.375, 0.375, 0.134], ["Si", 0.125, 0.625, 0.134], ["Si", 0.375, 0.875, 0.134], ["Si", 0.625, 0.125, 0.134], ["Si", 0.875, 0.375, 0.134], ["Si", 0.625, 0.625, 0.134], ["Si", 0.875, 0.875, 0.134], ["Si", 0.9967, 0.0002, 0.0882], ["Si", 0.2488, 0.2519, 0.0883], ["Si", 0.9997, 0.5002, 0.087], ["Si", 0.2485, 0.7506, 0.0887], ["Si", 0.4985, 0.0025, 0.0891], ["Si", 0.7477, 0.2511, 0.0864], ["Si", 0.5051, 0.4963, 0.0898], ["Si", 0.7556, 0.745, 0.0906], ["Si", 0.1282, 0.3799, 0.0411], ["Si", 0.3724, 0.1244, 0.0428], ["Si", 0.1195, 0.8711, 0.0431], ["Si", 0.3832, 0.6267, 0.0478], ["Si", 0.6208, 0.3748, 0.0394], ["Si", 0.8701, 0.1231, 0.041], ["Si", 0.6321, 0.875, 0.0497], ["Si", 0.8722, 0.6233, 0.0409], ["Si", 0.024, 0.2252, 0.0003], ["Si", 0.2262, 0.0144, 1.0], ["Si", 0.9729, 0.7715, 0.9967], ["Si", 0.2823, 0.4929, 0.0009], ["Si", 0.4698, 0.2687, 0.9956], ["Si", 0.7598, 0.9714, 0.9987], ["Si", 0.5288, 0.7359, 0.0064], ["Si", 0.7261, 0.5222, 0.9945], ["Ho", 0.7041, 0.5596, 0.7193], ["O", 0.2342, 0.9707, 0.581], ["O", 0.2725, 0.7203, 0.7853], ["O", 0.1766, 0.1827, 0.7395], ["O", 0.0178, 0.1876, 0.8273], ["Ta", 0.0669, 0.9951, 0.837], ["O", 0.9735, 0.0485, 0.8904], ["Ho", 0.5066, 0.4849, 0.8196], ["O", 0.2185, 0.4374, 0.6798], ["O", 0.2393, 0.5509, 0.575], ["Ho", 0.1444, 0.1167, 0.5449], ["Ho", 0.75, 0.9381, 0.6457], ["O", 0.072, 0.9524, 0.713], ["O", 0.4908, 0.0016, 0.7841], ["O", 0.2367, 0.2185, 0.4955], ["O", 0.2632, 0.0672, 0.6572], ["Ho", 0.3603, 0.1013, 0.7219], ["O", 0.4997, 0.9815, 0.4968], ["O", 0.6679, 0.209, 0.7892], ["O", 0.5801, 0.3509, 0.5555], ["O", 0.1274, 0.2796, 0.5912], ["O", 0.2556, 0.5739, 0.957], ["O", 0.5103, 0.6376, 0.5613], ["O", 0.5, 0.244, 0.6946], ["O", 0.1274, 0.1219, 0.9874], ["O", 0.9876, 0.9159, 0.7935], ["O", 0.704, 0.4431, 0.8384], ["Ho", 0.5594, 0.2995, 0.6255], ["Ho", 0.5704, 0.8701, 0.7275], ["Ho", 0.7661, 0.028, 0.8871], ["O", 0.0567, 0.4194, 0.779], ["O", 0.7602, 0.8945, 0.8355], ["O", 0.6837, 0.9983, 0.9528], ["Ho", 0.7121, 0.2017, 0.7157], ["O", 0.1504, 0.8594, 0.8625], ["O", 0.916, 0.4886, 0.4902], ["Ho", 0.6201, 0.6422, 0.619], ["O", 0.9307, 0.0724, 0.6632], ["O", 0.743, 0.7955, 0.5894], ["Ta", 0.3908, 0.0031, 0.6196], ["O", 0.0108, 0.2784, 0.6817], ["Ho", 0.0819, 0.9391, 0.6377], ["O", 0.7093, 0.9986, 0.7123], ["Ho", 0.4728, 0.9978, 0.9318], ["O", 0.7498, 0.2816, 0.4952], ["Ho", 0.9177, 0.6585, 0.6182], ["O", 0.8751, 0.8752, 0.4643], ["O", 0.3453, 0.8924, 0.7329], ["Ta", 0.9957, 0.2459, 0.8897], ["Ho", 0.4207, 0.474, 0.5439], ["O", 0.974, 0.2697, 0.9523], ["Ho", 0.4192, 0.4426, 0.6991], ["O", 0.38, 0.6456, 0.7022], ["Ho", 0.9275, 0.2282, 0.6208], ["O", 0.029, 0.0177, 0.4958], ["O", 0.7141, 0.0028, 0.5495], ["Ho", 0.9345, 0.7957, 0.7283], ["O", 0.1683, 0.2821, 0.8864], ["O", 0.7204, 0.7223, 0.4956], ["O", 0.5165, 0.2055, 0.9504], ["O", 0.9135, 0.8338, 0.6577], ["Ho", 0.8952, 0.9103, 0.543], ["O", 0.4926, 0.98, 0.6692], ["O", 0.8937, 0.1628, 0.7528], ["O", 0.6204, 0.6305, 0.9827], ["Ho", 0.3402, 0.8803, 0.8176], ["Ho", 0.6048, 0.1523, 0.5296], ["O", 0.2904, 0.4564, 0.8249], ["Ho", 0.5542, 0.6919, 0.9037], ["O", 0.9763, 0.06, 0.5813], ["O", 0.379, 0.3834, 0.4645], ["O", 0.3761, 0.3922, 0.6142], ["O", 0.5548, 0.52, 0.4859], ["O", 0.4818, 0.5141, 0.8959], ["Ho", 0.2166, 0.7626, 0.92], ["O", 0.8694, 0.876, 0.9838], ["O", 0.4863, 0.8086, 0.9624], ["Ta", 0.2561, 0.7494, 0.716], ["O", 0.7347, 0.2137, 0.6413], ["Ho", 0.9288, 0.5896, 0.899], ["O", 0.7723, 0.4771, 0.9462], ["O", 0.1447, 0.5982, 0.8813], ["O", 0.0374, 0.7924, 0.5785], ["O", 0.0239, 0.7208, 0.9497], ["Ta", 0.0225, 0.1262, 0.7166], ["Ho", 0.0169, 0.468, 0.7079], ["Ta", 0.1939, 0.4257, 0.6173], ["O", 0.5828, 0.6838, 0.83], ["O", 0.7997, 0.221, 0.88], ["O", 0.951, 0.4035, 0.8703], ["O", 0.8075, 0.3953, 0.7362], ["Ho", 0.7331, 0.4863, 0.5208], ["O", 0.5366, 0.4931, 0.7518], ["Ho", 0.2451, 0.7597, 0.5715], ["O", 0.5903, 0.4824, 0.6618], ["Ta", 0.5256, 0.1579, 0.8162], ["O", 0.8822, 0.6106, 0.6896], ["O", 0.2778, 0.9564, 0.9542], ["Ta", 0.7564, 0.7288, 0.8271], ["Ho", 0.2847, 0.4496, 0.897], ["O", 0.7557, 0.6964, 0.8918], ["O", 0.2791, 0.7609, 0.5011], ["O", 0.5006, 0.2947, 0.8555], ["Ho", 0.8539, 0.3341, 0.8031], ["O", 0.4764, 0.1279, 0.5896], ["O", 0.561, 0.0565, 0.87], ["Ho", 0.6545, 0.3549, 0.8987], ["O", 0.2126, 0.7872, 0.6553], ["O", 0.92, 0.6511, 0.8289], ["Ho", 0.1313, 0.5928, 0.809], ["O", 0.4387, 0.8527, 0.5908], ["O", 0.1147, 0.6202, 0.4643], ["Ho", 0.1986, 0.2749, 0.8049], ["O", 0.6515, 0.7619, 0.6758], ["O", 0.367, 0.3765, 0.9806], ["O", 0.2246, 0.052, 0.818], ["O", 0.0349, 0.4967, 0.6287], ["O", 0.0954, 0.6684, 0.7327], ["O", 0.6197, 0.1337, 0.4545], ["O", 0.3997, 0.8244, 0.8842], ["Ho", 0.5859, 0.8288, 0.5387], ["O", 0.7736, 0.5431, 0.5872], ["O", 0.3932, 0.2265, 0.782], ["O", 0.749, 0.7306, 0.7618]]}, "definitions": "The barrier for holes is the channel's valence edge less the insulator's, and that for electrons is the insulator's conduction edge less the channel's. By our own rule, the glass's valence edge passes over one filled level for every 20 anions, which in oxides usually puts it 0.2 to 0.7 eV under the highest, and with nitrogen can put it further. Its conduction edge passes over up to as many empty levels that are spread over fewer than ten atoms.", "run_times": ["r²SCAN and HSE06 on the channel's crystal in our DFT code (8 atoms): 26 s on 16 vCPUs (Intel Xeon).", "melt, quench and vibrations of the glass with PET-MAD, 6 runs (97 atoms): 1,754 to 2,064 s each on 4 vCPUs (AMD EPYC).", "r²SCAN relaxation of the glass in our DFT code, 6 runs (97 atoms): 87 to 272 s each on 16 vCPUs (AMD EPYC).", "levels of the glass in our DFT code, once with HSE06 and twice with dielectric-dependent PBE0, 6 runs (97 atoms): 202 to 281 s each on 16 vCPUs (AMD EPYC).", "melt and quench of the insulator on the channel with PET-MAD, 10 runs (212 atoms): 941 to 1,271 s each on 16 vCPUs (AMD EPYC).", "r²SCAN relaxation of the stack in our DFT code, 10 runs (212 atoms): 132 to 377 s each on 16 vCPUs (AMD EPYC, Intel Xeon)."]}